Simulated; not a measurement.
{"formula": "SrAgGa2Al", "space_group": "I-4m2", "property": "electric field gradients and quadrupole couplings", "method": {"name": "r²SCAN", "program": "dft", "known_error": "In our tests on 74 crystals, 83 quadrupole couplings of various elements lay typically 10% from the measured ones, and within 25% four times in five, though small ones can be far off."}, "notes": ["The gradients are for atoms at rest. Vzz is the tensor's principal value of largest size. A coupling is the size of eQVzz/h, for the isotope's tabulated quadrupole moment Q (Stone, IAEA, INDC(NDS)-0833, 2021)."], "caution": "Some of these results are doubtful; see the notes after them.", "values": {"sites": {"Sr": {"Vzz_1e21_V_per_m2": 1.85, "asymmetry": 0.0, "isotope": "87Sr", "quadrupole_coupling_size_MHz": 13.6, "highest_NQR_line_MHz": 2.27}, "Ag": {"Vzz_1e21_V_per_m2": -1.88, "asymmetry": 0.0}, "Ga": {"Vzz_1e21_V_per_m2": -1.75, "asymmetry": 0.92, "isotope": "69Ga", "quadrupole_coupling_size_MHz": 7.25, "highest_NQR_line_MHz": 4.11}, "Al": {"Vzz_1e21_V_per_m2": -1.07, "asymmetry": 0.0, "Vzz_axis": "along c", "isotope": "27Al", "quadrupole_coupling_size_MHz": 3.81, "highest_NQR_line_MHz": 1.14}}}, "structure": {"cell": {"a": 4.358, "c": 11.133}, "sites": [["Sr", "2a", 0, 0, 0], ["Ag", "2c", 0, 0.5, 0.25], ["Ga", "4e", 0, 0, 0.3858], ["Al", "2d", 0, 0.5, 0.75]], "relaxed_in": "r²SCAN", "starting_structure": "a calculated one from the Open Quantum Materials Database"}, "ground_state": {"method": "r²SCAN", "program": "dft", "energy_above_hull_meV_per_atom": 0, "magnetic_order": "none"}, "notes_on_the_results": {"notes": ["By Löwdin's projections, Al's p orbital along the axis of Vzz holds 0.74 electrons, and the two across it 0.71 each on average. These counts move charge from anions to cations, so they compare only between sites with like neighbours, and to about 0.03 electron. In our tests an imbalance of under 0.2 electron followed the gradient poorly.", "At Sr, Ag and Ga, a coarser mesh of k-points may change the gradient by up to a quarter, or by 0.04 × 10²¹ V/m² where it is small.", "Where the asymmetry is near 1, Vzz's sign and axis say little."]}, "run_times": {"this_property": ["r²SCAN single point with electric field gradients, 2 runs (5 atoms): 24 s (1,728 k-points) and 45 s (4,000 k-points) on 4 vCPUs (AMD EPYC).", "r²SCAN single point (5 atoms, 864 k-points): 18 s on 4 vCPUs (AMD EPYC).", "Together these used 5.8 vCPU-minutes."]}}